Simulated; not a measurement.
{"formula": "CrRhIr3", "space_group": "Cm", "property": "electric field gradients and quadrupole couplings", "method": {"name": "r²SCAN", "program": "dft", "known_error": "These runs use the DFT code's usual PAW data, as the ground state did."}, "notes": ["The gradients are for atoms at rest. Vzz is the tensor's principal value of largest size. A coupling is the size of eQVzz/h, for the isotope's tabulated quadrupole moment Q (Stone, IAEA, INDC(NDS)-0833, 2021). A site's number counts its element's sites in the structure's order.", "Spin–orbit coupling is left out, which can move the gradients at and beside Ir. In our tests it moved some heavy elements' by next to nothing, and Bi's in Bi₂Se₃ by over half.", "The gradients are those of the magnetic state, whose order, uneven filling of the orbitals or slight distortion can give a site a gradient or an asymmetry that the structure's symmetry forbids. Where it makes a site's atoms differ, the largest is given. An NQR line leaves out the hyperfine field of that order, which would split it.", "The remaining notes are on the crystal's structure and ground state.", "r²SCAN puts the magnetic metals Cr, Fe and Co too low in energy beside many of their compounds, so one that has been made can seem unstable, most of all where that element is among its competing phases.", "r²SCAN can give a metal moments that are too large, or that the real one lacks, and can choose the wrong order."], "values": {"sites": {"Cr1": {"Vzz_1e21_V_per_m2": -0.59, "asymmetry": 0.76, "isotope": "53Cr", "quadrupole_coupling_size_MHz": 2.13, "highest_NQR_line_MHz": 1.17}, "Cr2": {"Vzz_1e21_V_per_m2": 0.86, "asymmetry": 0.04, "isotope": "53Cr", "quadrupole_coupling_size_MHz": 3.12, "highest_NQR_line_MHz": 1.56}, "Rh1": {"Vzz_1e21_V_per_m2": 1.16, "asymmetry": 0.07}, "Rh2": {"Vzz_1e21_V_per_m2": 1.12, "asymmetry": 0.79}, "Ir1": {"Vzz_1e21_V_per_m2": -2.78, "asymmetry": 0.63, "Vzz_axis": "at 48° to its shortest bond (to Ir)", "isotope": "191Ir", "quadrupole_coupling_size_MHz": 54.8, "highest_NQR_line_MHz": 29.2}, "Ir2": {"Vzz_1e21_V_per_m2": 3.4, "asymmetry": 0.75, "Vzz_axis": "along b", "isotope": "191Ir", "quadrupole_coupling_size_MHz": 67.1, "highest_NQR_line_MHz": 36.5}, "Ir3": {"Vzz_1e21_V_per_m2": 4.99, "asymmetry": 0.51, "Vzz_axis": "at 38° to its shortest bond (to Ir)", "isotope": "191Ir", "quadrupole_coupling_size_MHz": 98.4, "highest_NQR_line_MHz": 51.3}, "Ir4": {"Vzz_1e21_V_per_m2": -3.11, "asymmetry": 0.02, "Vzz_axis": "at 37° to its shortest bond (to Ir)", "isotope": "191Ir", "quadrupole_coupling_size_MHz": 61.3, "highest_NQR_line_MHz": 30.7}, "Ir5": {"Vzz_1e21_V_per_m2": 4.65, "asymmetry": 0.45, "Vzz_axis": "at 42° to its shortest bond (to Cr)", "isotope": "191Ir", "quadrupole_coupling_size_MHz": 91.7, "highest_NQR_line_MHz": 47.4}, "Ir6": {"Vzz_1e21_V_per_m2": -3.98, "asymmetry": 0.74, "Vzz_axis": "along b", "isotope": "191Ir", "quadrupole_coupling_size_MHz": 78.5, "highest_NQR_line_MHz": 42.7}}}, "structure": {"cell": {"a": 13.724, "b": 3.82, "c": 5.382, "beta": 100.99}, "sites": [["Cr", "2a", 0, 0, 0], ["Cr", "2a", 0.4006, 0, 0.6931], ["Rh", "2a", 0.5991, 0, 0.7985], ["Rh", "2a", 0.8006, 0, 0.3972], ["Ir", "2a", 0.1991, 0, 0.0969], ["Ir", "2a", 0.2029, 0, 0.5984], ["Ir", "2a", 0.4028, 0, 0.193], ["Ir", "2a", 0.6, 0, 0.2946], ["Ir", "2a", 0.8034, 0, 0.895], ["Ir", "2a", 1.0005, 0, 0.4994]], "relaxed_in": "r²SCAN", "starting_structure": "a calculated one from the Alexandria database"}, "ground_state": {"method": "r²SCAN", "program": "dft", "energy_above_hull_meV_per_atom": 66, "magnetic_order": "ferrimagnetic"}, "notes_on_the_results": {"notes": ["By Löwdin's projections in the DFT code, Ir3's d orbitals hold 7.89 electrons, and dxy + dx²−y² − (dxz + dyz)/2 − dz² is −0.02, with z along the axis of Vzz; Ir5's d orbitals hold 7.89 electrons, and dxy + dx²−y² − (dxz + dyz)/2 − dz² is −0.05, with z along the axis of Vzz; Ir6's d orbitals hold 7.91 electrons, and dxy + dx²−y² − (dxz + dyz)/2 − dz² is +0.01, with z along the axis of Vzz. These counts move charge from anions to cations, so they compare only between sites with like neighbours, and to about 0.03 electron. A positive imbalance makes Vzz more positive, but uneven p orbitals, which aren't counted, often outweigh it.", "The gradient at Ir1, Ir2, Ir3, Ir4, Ir5 and Ir6 is less sure than the known error says.", "At Cr1, Cr2, Rh1 and Rh2, a coarser mesh of k-points may change the gradient by up to a quarter, or by 0.04 × 10²¹ V/m² where it is small."]}, "run_times": {"this_property": ["r²SCAN single point with electric field gradients (10 atoms, 3,240 k-points, spin-polarised): 3.6 min on 16 vCPUs (Intel Xeon).", "r²SCAN single point with electric field gradients on a coarser k-mesh as a check (10 atoms, 1,500 k-points, spin-polarised): 1.9 min on 16 vCPUs (Intel Xeon).", "r²SCAN single point (10 atoms, 756 k-points, spin-polarised): 3.4 min on 16 vCPUs (Intel Xeon).", "Together these used 2.4 vCPU-hours."]}}